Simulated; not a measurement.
{"property": "binding energies and charge levels of a defect pair", "host": "α-Al₂O₃", "formula": "Al2O3", "space_group": "R-3c", "defect": "Zn on a site of Al next to an interstitial Cu", "symbol": "Zn_Al–Cu_i", "method": "The defects' values and the gaps are calculated by DFT, and not measured. The main ones are the hybrid HSE06's, with PBE0's and r²SCAN's beside them where those were obtained. The program is the DFT code (and for some runs version 0.2.0), a plane-wave PAW code, at 420 eV, with one mean-value k-point in each supercell. In every functional the cell is held at r²SCAN's lattice, and the host's sites and the distances between them are r²SCAN's. At each charge r²SCAN relaxed many starts in the small cell (sites, bonds made or broken, spins and random moves), and the best of those in the main cell. HSE06 then relaxed the best few at the charges that might be stable, with further starts where a carrier might settle on one atom. PBE0, whose gap is wider, relaxed HSE06's lowest states again. Charged cells have Kumagai and Oba's correction (Phys. Rev. B 89, 195205), by our own code, with the static permittivity. Band edges are the perfect crystal's in the same functional, a hybrid's from a coarse mesh plus r²SCAN's change to a fine one, and they aren't shifted to the measured gap. As a check of the size, r²SCAN's lowest structures were relaxed again in the large cell. There is no spin–orbit coupling, dispersion term or vibrational energy. Each run's spin is collinear and fixed. Open shells with no net spin were tried only on dangling bonds in a covalent crystal, or where some moments had turned over by themselves. Holes on separate anions were mostly tried only with parallel spins, so their net spin is undecided.", "known_error": "Against 60 measured levels of pairs, most of them in Si and none a deep one in an oxide, this method's HSE06 missed by 0.09 eV on average and by at most 0.42, so close levels or spins may be in the wrong order, and 14 of the 60 came out metastable or at or beyond a band's edge. Against 18 measured binding energies HSE06 missed by 0.21 eV on average and by at most 0.74, nearly always binding too strongly. Other functionals' values weren't checked against measurements. Levels in wide-gap oxides and nitrides are probably less sure, since they move with the share of exact exchange. The large cell moved about 95% of r²SCAN's levels and bindings by 0.09 eV or less, though it tends to move a layered host's further. Searching 61 defects again, with three times the random moves, found a lower state in HSE06 for 5 of them, by 0.2 to 0.5 eV, and at 7 of 183 stable charges.", "definitions": "The two parts are nearest neighbours of their kinds of site, and an interstitial lies beside its partner or on an atom beside it. A binding energy is the separate parts' energy less the pair's, so it's positive where they attract. At a fixed charge the parts share it in the cheapest way that their counted states allow, which may leave a hole (h⁺) or an electron (e⁻) to the crystal. At a given Fermi level each has its own stable charge, and electrons come and go at that level. A neutral defect is the lowest of its neutral state and its charged ones with their carriers given to the crystal, at the band's edge or self-trapped. Each charge has the lowest sites, shape and spin that were found for it, so a level may join states on unlike sites. Levels are thermodynamic. Stable charges, structures and unlabelled values are HSE06's. A level at or just beyond an edge is of a localised state, and may lie inside the real gap, above all where HSE06's is too narrow. Another functional's values are for the same charges, from its own valence band, and may lie outside its own gap. They're left out where no such state was obtained in it, or its lowest isn't counted. A state isn't counted if a carrier has over 30% of its weight spread on the far half of the atoms, so shallow, hydrogen-like levels are missing, and such a donor or acceptor shows as charged across the gap. Nor is one in which the host breaks down at an extreme charge, by joining its anions with more holes than the parts bring or by further atoms leaving their sites, though most that have a milder charge's shape do count, as do most pairs with v_O at +2. Such states weren't searched in full. A state's energy is its cell's less the perfect cell's, with its electrons exchanged at the valence band's top and no reservoir for its atoms. Its nearest atoms are in Å from its middle. An atom's moment is the spin in its share of the cell, which can be a neighbour's dangling bond's. A small v is a vacancy.", "notes_with_values_in_HSE06_unless_they_name_another_method": ["Some of these results are doubtful; see the notes after them."], "band_gap_eV": {"HSE06": 8.11, "PBE0": 8.86, "r2SCAN": 7.14}, "binding_energies": {"at_fixed_charge": [{"reaction": "Zn_Al(0) + Cu_i(+2) → Zn_Al–Cu_i(+2)", "binding_eV": {"HSE06": 1.31, "PBE0": 1.32, "r2SCAN": 1.34, "r2SCAN_in_the_large_cell": 1.32}}, {"reaction": "Zn_Al(-1) + Cu_i(+2) → Zn_Al–Cu_i(+1)", "binding_eV": {"HSE06": 1.14, "PBE0": 1.14, "r2SCAN": 1.23, "r2SCAN_in_the_large_cell": 1.22}}, {"reaction": "Zn_Al(-1) + Cu_i(+1) → Zn_Al–Cu_i(0)", "binding_eV": {"HSE06": 0.76, "PBE0": 0.76, "r2SCAN": 0.8, "r2SCAN_in_the_large_cell": 0.81}}, {"reaction": "Zn_Al(-1) + Cu_i(-1) → Zn_Al–Cu_i(-2)", "binding_eV": {"HSE06": 0.16, "PBE0": 0.17, "r2SCAN": 0.1, "r2SCAN_in_the_large_cell": 0.1}}], "by_fermi_level_in_HSE06": [{"fermi_level": "the valence band's top", "reaction": "Zn_Al(+1) + Cu_i(+3) + 2 e⁻ → Zn_Al–Cu_i(+2)", "binding_eV": {"HSE06": -0.03}}, {"fermi_level": "mid-gap", "reaction": "Zn_Al(-1) + Cu_i(+1) → Zn_Al–Cu_i(0)", "binding_eV": {"HSE06": 0.76}}, {"fermi_level": "the conduction band's bottom", "reaction": "Zn_Al(-1) + Cu_i(-1) → Zn_Al–Cu_i(-2)", "binding_eV": {"HSE06": 0.16}}], "between_neutral_defects_in_HSE06": {"binding_eV": {"HSE06": 7.45}, "with_their_carriers_in_the_crystal": []}}, "stable_charges_in_HSE06": [2, 1, 0, -2], "charge_transition_levels": [{"transition": "(+2/+1)", "above_valence_band_eV": {"HSE06": 1.19, "PBE0": 1.56, "r2SCAN": 0.87, "r2SCAN_in_the_large_cell": 0.87}, "below_conduction_band_in_HSE06_eV": 6.92}, {"transition": "(+1/0)", "above_valence_band_eV": {"HSE06": 3.16, "PBE0": 3.54, "r2SCAN": 2.47, "r2SCAN_in_the_large_cell": 2.47}, "below_conduction_band_in_HSE06_eV": 4.95}, {"transition": "(0/-2)", "above_valence_band_eV": {"HSE06": 7.53, "PBE0": 7.92, "r2SCAN": 6.72, "r2SCAN_in_the_large_cell": 6.71}, "below_conduction_band_in_HSE06_eV": 0.57}], "levels_of_metastable_charges_between": [{"transition": "(0/-1)", "above_valence_band_eV": {"HSE06": 7.65, "r2SCAN": 6.79}, "below_conduction_band_in_HSE06_eV": 0.45}, {"transition": "(-1/-2)", "above_valence_band_eV": {"HSE06": 7.41, "r2SCAN": 6.65}, "below_conduction_band_in_HSE06_eV": 0.7}], "parts_alone": {"Zn_Al": {"stable_charges_in_HSE06": [1, 0, -1], "charge_transition_levels": [{"transition": "(+1/0)", "above_valence_band_eV": {"HSE06": 0.56, "PBE0": 0.92, "r2SCAN": 0.24, "r2SCAN_in_the_large_cell": 0.25}, "below_conduction_band_in_HSE06_eV": 7.55}, {"transition": "(0/-1)", "above_valence_band_eV": {"HSE06": 1.02, "PBE0": 1.38, "r2SCAN": 0.76, "r2SCAN_in_the_large_cell": 0.77}, "below_conduction_band_in_HSE06_eV": 7.09}]}, "Cu_i": {"stable_charges_in_HSE06": [3, 2, 1, -1], "charge_transition_levels": [{"transition": "(+3/+2)", "above_valence_band_eV": {"HSE06": 0.78, "PBE0": 1.16, "r2SCAN": 0.44, "r2SCAN_in_the_large_cell": 0.47}, "below_conduction_band_in_HSE06_eV": 7.33}, {"transition": "(+2/+1)", "above_valence_band_eV": {"HSE06": 2.78, "PBE0": 3.17, "r2SCAN": 2.05, "r2SCAN_in_the_large_cell": 2.06}, "below_conduction_band_in_HSE06_eV": 5.33}, {"transition": "(+1/-1)", "above_valence_band_eV": {"HSE06": 7.24, "PBE0": 7.62, "r2SCAN": 6.36, "r2SCAN_in_the_large_cell": 6.36}, "below_conduction_band_in_HSE06_eV": 0.87}], "levels_of_metastable_charges_between": [{"transition": "(+1/0)", "above_valence_band_eV": {"HSE06": 7.71, "PBE0": 8.1, "r2SCAN": 6.81, "r2SCAN_in_the_large_cell": 6.8}, "below_conduction_band_in_HSE06_eV": 0.4}, {"transition": "(0/-1)", "above_valence_band_eV": {"HSE06": 6.76, "PBE0": 7.14, "r2SCAN": 5.92, "r2SCAN_in_the_large_cell": 5.91}, "below_conduction_band_in_HSE06_eV": 1.34}]}}, "states": [{"method": "HSE06", "charge": 4, "stable_for_fermi_levels_eV": null, "net_spin_μB": 0, "structure": "One Cu lies between the sites, with 6 O at 1.93 to 1.95 Å, 1 Zn at 2.26 Å and 1 Al at 2.31 Å. One Zn lies 0.41 Å from a 6-fold site of Al, with 6 O at 1.90 to 2.15 Å and 1 Cu at 2.26 Å. Those two atoms are 2.26 Å apart. Its largest moments, in μB, are 1.00 on Cu, -0.58 on O, -0.47 on O, -0.37 on O, -0.27 on O and 0.16 on O. With opposed moments it may be a broken-symmetry stand-in, in which case the true spin state and the gaps to other spins may differ.", "energy_eV": {"HSE06": -9400.224}, "of_which_Kumagai_Oba_correction_eV": 3.119}, {"method": "HSE06", "charge": 3, "stable_for_fermi_levels_eV": null, "net_spin_μB": 3, "structure": "One Cu lies between the sites, with 6 O at 1.93 to 1.94 Å, 1 Zn at 2.24 Å and 1 Al at 2.30 Å. One Zn lies 0.37 Å from a 6-fold site of Al, with 6 O at 1.91 to 2.12 Å, 1 Cu at 2.24 Å and 1 Al at 2.47 Å. Those two atoms are 2.24 Å apart. Its largest moments, in μB, are 0.99 on Cu, 0.43 on O, 0.40 on O, 0.17 on O, 0.17 on O and 0.17 on O.", "energy_eV": {"HSE06": -9400.633}, "of_which_Kumagai_Oba_correction_eV": 1.955}, {"method": "HSE06", "charge": 2, "stable_for_fermi_levels_eV": [0.0, 1.19], "net_spin_μB": 2, "structure": "One Zn lies 0.35 Å from a 6-fold site of Al, with 6 O at 1.93 to 2.12 Å, 1 Cu at 2.23 Å and 1 Al at 2.43 Å. One Cu lies between the sites, with 6 O at 1.94 Å, 1 Zn at 2.23 Å and 1 Al at 2.30 Å. Those two atoms are 2.23 Å apart. Its largest moments, in μB, are 0.98 on Cu, 0.17 on O, 0.17 on O, 0.17 on O, 0.15 on O and 0.15 on O.", "energy_eV": {"HSE06": -9400.806}, "of_which_Kumagai_Oba_correction_eV": 0.998, "nearest_atoms": ["Zn 0.00 0.00 -1.12", "Cu 0.00 0.00 1.12", "O -1.56 -0.05 -2.25", "O 0.73 1.38 -2.25", "O 0.83 -1.33 -2.25", "O 1.68 -0.07 0.16", "O -0.78 1.49 0.16", "O -0.90 -1.42 0.16", "O 0.75 -1.39 2.24", "O 0.83 1.34 2.24", "O -1.58 0.04 2.24", "Al 0.00 0.00 3.42", "Al 0.00 0.00 -3.55"], "next_state_found": {"method": "HSE06", "higher_by_eV": {"HSE06": 0.1}, "net_spin_μB": 2, "structure": "One Cu lies between the sites, with 6 O at 1.90 to 1.93 Å and 2 Al at 2.28 to 2.29 Å. One Zn lies on a 6-fold site of Al, with 6 O at 1.88 to 2.34 Å. Those two atoms are 2.90 Å apart. Its largest moments, in μB, are 1.01 on Cu, 0.17 on O, 0.15 on O, 0.15 on O, 0.15 on O and 0.15 on O."}}, {"method": "HSE06", "charge": 1, "stable_for_fermi_levels_eV": [1.19, 3.16], "net_spin_μB": 1, "structure": "One Zn lies 0.32 Å from a 6-fold site of Al, with 6 O at 1.93 to 2.13 Å, 1 Cu at 2.18 Å and 1 Al at 2.44 Å. One Cu lies between the sites, with 6 O at 1.95 to 2.09 Å, 1 Zn at 2.18 Å and 1 Al at 2.28 Å. Those two atoms are 2.18 Å apart. Its largest moments, in μB, are 0.70 on Cu.", "energy_eV": {"HSE06": -9399.619}, "of_which_Kumagai_Oba_correction_eV": 0.339, "nearest_atoms": ["Zn 0.03 0.00 -1.09", "Cu -0.03 0.00 1.09", "O 0.82 -1.32 -2.26", "O 0.72 1.38 -2.26", "O -0.80 1.52 0.15", "O -1.56 -0.05 -2.24", "O 0.72 -1.41 2.23", "O -0.97 -1.43 0.14", "O 0.84 1.35 2.25", "O 1.79 -0.10 0.07", "O -1.71 0.08 2.33", "Al -0.05 0.00 3.37", "Al -0.02 0.00 -3.54"], "next_state_found": {"method": "HSE06", "higher_by_eV": {"HSE06": 0.11}, "net_spin_μB": 1, "structure": "One Zn lies on a 6-fold site of Al, with 6 O at 1.89 to 2.35 Å. One Cu lies between the sites, with 6 O at 1.92 to 2.08 Å and 2 Al at 2.25 to 2.26 Å. Those two atoms are 2.82 Å apart. Its largest moments, in μB, are 0.70 on Cu."}}, {"method": "HSE06", "charge": 0, "stable_for_fermi_levels_eV": [3.16, 7.53], "net_spin_μB": 0, "structure": "One Zn lies 0.39 Å from a 6-fold site of Al, with 6 O at 1.89 to 2.32 Å. One Cu lies between the sites, with 6 O at 2.01 to 2.13 Å and 2 Al at 2.18 to 2.29 Å. Those two atoms are 4.80 Å apart.", "energy_eV": {"HSE06": -9396.462}, "of_which_Kumagai_Oba_correction_eV": 0, "nearest_atoms": ["Zn 0.00 0.00 -2.40", "Cu 0.00 0.00 2.40", "O -1.02 1.52 -2.89", "O -0.80 -1.64 -2.89", "O 1.82 0.13 -2.89", "O -0.96 -1.48 1.44", "O 1.76 -0.09 1.44", "O -0.80 1.57 1.44", "O 0.77 -1.49 3.71", "O 0.91 1.41 3.71", "O -1.68 0.08 3.71", "Al 0.00 0.00 0.22", "Al 0.00 0.00 4.69", "O -1.55 -0.01 -0.67", "O 0.78 -1.34 -0.67", "O 0.77 1.35 -0.67"], "next_state_found": {"method": "HSE06", "higher_by_eV": {"HSE06": 0.04}, "net_spin_μB": 0, "structure": "One Zn lies on a 6-fold site of Al, with 6 O at 1.96 to 2.14 Å, 1 Cu at 2.12 Å and 1 Al at 2.47 Å. One Cu lies between the sites, with 6 O at 2.08 to 2.09 Å, 1 Zn at 2.12 Å and 1 Al at 2.22 Å. Those two atoms are 2.12 Å apart."}}, {"method": "HSE06", "charge": -1, "stable_for_fermi_levels_eV": null, "net_spin_μB": 1, "structure": "One Al lies between the sites, with 3 O at 1.72 Å. One Zn lies between the sites, with 6 O at 1.94 to 2.45 Å and 1 Al at 2.36 Å. One Cu lies 0.99 Å from a 6-fold site of Al, with 3 O at 1.90 Å and 1 Al at 2.43 Å. A 6-fold site of Al is empty, 1.21 Å from the Al, 1.14 Å from the Zn and 3.64 Å from the Cu. Its largest moments, in μB, are 0.30 on Al and 0.27 on Zn.", "energy_eV": {"HSE06": -9388.807}, "of_which_Kumagai_Oba_correction_eV": -0.0}, {"method": "HSE06", "charge": -2, "stable_for_fermi_levels_eV": [7.53, 8.11], "net_spin_μB": 0, "structure": "One Al lies between the sites, with 3 O at 1.75 Å and 1 Zn at 2.21 Å. One Zn lies between the sites, with 6 O at 2.09 to 2.42 Å and 1 Al at 2.21 Å. One Cu lies 0.91 Å from a 6-fold site of Al, with 3 O at 1.91 Å. A 6-fold site of Al is empty, 1.02 Å from the Al, 1.19 Å from the Zn and 3.56 Å from the Cu.", "energy_eV": {"HSE06": -9381.396}, "of_which_Kumagai_Oba_correction_eV": 0.344, "nearest_atoms": ["Al 0.00 0.00 0.17", "Zn 0.00 0.00 -2.04", "Cu 0.00 0.00 2.71", "O -1.69 0.07 0.60", "O 0.90 1.43 0.60", "O 0.79 -1.50 0.60", "O 1.90 -0.14 2.71", "O -1.08 -1.57 2.71", "O -0.83 1.72 2.71", "O 2.07 0.14 -1.77", "O -0.92 -1.86 -1.77", "O -1.15 1.73 -1.77", "O 0.90 -1.36 -3.83", "O 0.73 1.46 -3.83", "O -1.63 -0.10 -3.83"], "next_state_found": {"method": "HSE06", "higher_by_eV": {"HSE06": 0.11}, "net_spin_μB": 0, "structure": "One O lies between the sites, with 3 Al at 1.80 to 1.85 Å, 1 Zn at 1.97 Å and 3 O at 2.16 to 2.33 Å. One Zn lies 0.36 Å from a 6-fold site of Al, with 5 O at 1.92 to 2.36 Å and 1 Cu at 2.25 Å. One Cu lies between the sites, with 6 O at 2.06 to 2.52 Å, 3 Al at 2.20 to 2.33 Å and 1 Zn at 2.25 Å. A 4-fold site of O is empty, 1.26 Å from the O, 1.62 Å from the Zn and 1.48 Å from the Cu."}}, {"method": "HSE06", "charge": -3, "stable_for_fermi_levels_eV": null, "net_spin_μB": 1, "structure": "One Al lies between the sites, with 3 O at 1.75 Å and 1 Zn at 2.22 Å. One Zn lies between the sites, with 6 O at 2.13 to 2.61 Å and 2 Al at 2.22 to 2.52 Å. One Cu lies 0.92 Å from a 6-fold site of Al, with 3 O at 1.91 Å. A 6-fold site of Al is empty, 1.00 Å from the Al, 1.21 Å from the Zn and 3.56 Å from the Cu. Its largest moments, in μB, are 0.30 on Zn, 0.17 on Al and 0.10 on Al.", "energy_eV": {"HSE06": -9372.809}, "of_which_Kumagai_Oba_correction_eV": 0.957}], "search": {"charges_tried": [-4, -3, -2, -1, 0, 1, 2, 3, 4], "r2SCAN_relaxations_in_the_small_cell": 501, "r2SCAN_relaxations_in_the_main_cell": 57, "HSE06_relaxations": 36}, "host_crystal": {"lattice": "relaxed in r²SCAN", "primitive_cell_Å": ["-4.7587 0.0000 0.0000", "2.3794 -4.1212 0.0000", "-2.3794 1.3737 4.3315"], "atoms_Å": ["Al -4.7587 0.0000 1.9243", "Al 0.0000 -2.7474 2.4072", "Al -2.3794 -1.3737 0.2415", "Al -2.3794 -1.3737 4.0901", "O -3.3008 0.0000 3.2487", "O -1.4579 -2.7474 1.0829", "O -3.1083 -2.8586 3.2487", "O -1.6504 0.1112 1.0829", "O -0.7289 -1.2626 3.2487", "O -4.0298 -1.4849 1.0829"], "static_permittivity_in_r2SCAN_xx_yy_zz": [9.3, 9.3, 11.3], "supercells": {"small": {"atoms": 80, "nearest_image_Å": 9.5}, "main": {"atoms": 190, "nearest_image_Å": 12.7, "matrix": [[-2, -3, -1], [0, 2, -1], [3, 0, -1]], "k_point": [0.23, -0.23, -0.25]}, "large": {"atoms": 380, "nearest_image_Å": 16.1}}}, "notes_on_the_results": {"notes_with_values_in_HSE06_unless_they_name_another_method": ["Zn_Al–Cu_i(+2) is metastable: in r²SCAN the same atoms are 0.20 eV lower as another defect, which isn't counted and wasn't itself searched. There: One Zn lies between the sites, with 6 O at 2.00 to 2.01 Å, 1 Cu at 2.19 Å and 1 Al at 2.29 Å. One Cu lies 0.32 Å from a 6-fold site of Al, with 6 O at 1.89 to 2.06 Å and 1 Zn at 2.19 Å. Those two atoms are 2.19 Å apart. Its largest moments, in μB, are 0.94 on Cu, 0.20 on O, 0.20 on O, 0.20 on O, 0.11 on O and 0.11 on O.", "Zn_Al–Cu_i(-2) has more of the host's atoms off their sites than at 0, so its further carriers may be held by the rearranged host as much as by the defect.", "In r²SCAN, at some Fermi levels, the atoms of Zn_Al–Cu_i are lower as another defect of charge +2, which isn't counted. There: One Zn lies between the sites, with 6 O at 2.00 to 2.01 Å, 1 Cu at 2.19 Å and 1 Al at 2.29 Å. One Cu lies 0.32 Å from a 6-fold site of Al, with 6 O at 1.89 to 2.06 Å and 1 Zn at 2.19 Å. Those two atoms are 2.19 Å apart. Its largest moments, in μB, are 0.94 on Cu, 0.20 on O, 0.20 on O, 0.20 on O, 0.11 on O and 0.11 on O.", "Cu_i(-1) has more of the host's atoms off their sites than at +1, so its further carriers may be held by the rearranged host as much as by the defect.", "Cu_i(-3) has a state in which atoms of the host have left their sites to take the further electrons, which isn't counted. It would lie under the more positive charges for a Fermi level above 7.83 eV."]}, "run_times": ["search of many r²SCAN relaxations, four at a time, in the small cell, 12 runs (80 to 81 atoms): 316 to 1,752 s each on 16 vCPUs (AMD EPYC).", "r²SCAN relaxation, in the main cell, 58 runs: 32 to 286 s each on 8 vCPUs (AMD EPYC, Intel Xeon).", "HSE06 band edges, in the primitive cell (10 atoms): 9 s on 32 vCPUs (AMD EPYC).", "r²SCAN band edges, in the primitive cell, 2 runs (10 atoms): 8 to 29 s each on 32 vCPUs (AMD EPYC).", "HSE06 relaxation, in the main cell, 37 runs: 5 to 111 s each on one H100.", "r²SCAN relaxation, in the large cell: 32 s on 32 vCPUs (AMD EPYC).", "r²SCAN relaxation, in the large cell, 5 runs: 6 to 11 s each on one H100.", "PBE0 relaxation, in the main cell, 6 runs: 5 to 10 s each on one H100.", "PBE0 band edges, in the primitive cell (10 atoms): 10 s on 32 vCPUs (AMD EPYC)."]}